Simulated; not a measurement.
{"film": "ScSi", "face": "ScSi(010)", "precursor": "ScCl3", "co_reactants": ["Si3H8"], "about": "A calculated cycle of thermal atomic layer deposition (ALD), in growth on one face of the film itself, so it says nothing of nucleation on another material. Its values are calculated, and use a measurement only where they say so. The precursor and the process may never have been tried, and volatility wasn't calculated. * marks an adsorbed species, (g) a gas and (s) a solid. Formulas show which atoms are joined, and no multiple bonds.", "caveat": "In rev-vdW-DF2's tests of this slab with Cl, CO and an adatom, a finer k-mesh than the energies' moved an energy of adsorption by up to 0.01 eV (0.6%), a wider cell (where the site was the same) by 0.007 eV (0.3%), and more held layers by 0.02 eV (1.1%), where the percentages are of those energies' mean size. Its low work function can bring the program's warning of density in the vacuum, but 7.5 Å more vacuum moved the energies of HN(CH₃)₂, CH₃ and Br by at most 0.001 eV (0.1% of their binding).", "series": ["Thermal ALD on ScSi(010) with Si3H8, in which the metal's precursor changes", "Thermal ALD on ScSi(010) from ScCl3, in which the co-reactant changes", "Thermal ALD from ScCl3 and Si3H8, in which the film or its face changes"], "conditions": "ScCl3 at 10 Pa for 2 s, then Si3H8 at 100 Pa for 10 s, each followed by 5 s in vacuum. Single ScCl3 units are in equilibrium with larger molecules, which are taken to land as such units with no barrier.", "method": {"slab": "The slab was cut from the crystal at rev-vdW-DF2's lattice (a = 3.975, b = 9.870, c = 3.658 Å), and is 7.6 Å thick, with its lowest 50% of atoms held and Sc and Si outermost. In rev-vdW-DF2 it had the lowest surface energy of 26 endings of 9 low-index faces that aren't polar, each in its smallest cell, at chemical potentials midway between those of the film's equilibria with its two neighbouring solids.", "dft": "Plane-wave PAW DFT in our DFT code. Each adsorbed fragment and each step was calculated alone on a slab about 11 to 14 Å wide. Learned potentials proposed poses and paths, and rev-vdW-DF2 gave the structures and the adsorbates' harmonic vibrations. r²SCAN+rVV10, optB88-vdW and RPBE are single points on those. optB88-vdW is close kin to rev-vdW-DF2, so their agreement shows little. RPBE has no dispersion, and can leave a molecule unbound on those structures, which acts as a false barrier to its landing, so its kinetics means little for bulky precursors.", "network": "The steps were listed by rule: the loss of each ligand, the scissions of small fragments, chosen transfers of H and of ligands, and the ways to volatile products. A step outside that list may be faster. A metal complex or silane that any of our cycles doses is taken only in the pose in which it lands, even where a step makes it on the face. Some have a form that is lower by 0.2 to about 2 eV, so such a step can be far too slow.", "rates": "Harmonic transition-state theory, on the adsorbates' own modes less a saddle's lowest, with those under 50 cm⁻¹ raised to that, and ideal gases with their full entropy. There's no tunnelling, and equivalent paths count once. Diffusion and a molecule's landing in its adsorbed state are assumed to have no barrier. An atom joins or leaves a solid, with no barrier, as a bare adatom. On a flat face a lone one usually lies well above the solid, so the last ligand may leave more easily at a real step or island. A metal atom can also do so with one of the face's O, as at a kink, and in a further run with one halogen. Either can give etching, which may or may not be real. Where DFT's layers of a compound film's own elements, or of Al or Zn, gather into islands, atoms also pass straight between those and the solids, which can speed etching as well as growth, though a step's values are a lone adatom's. Other atoms first have to leave theirs.", "simulation": "Our own mean-field rate equations, with 15 sites a nm² and nothing fitted to measurements, ran from the clean face for up to 100 cycles. Residues can go on building up for thousands, so even a growth that isn't marked as still changing may later fall, or stop. By-products never return, one with a metal, Si or B but no C or H leaves no faster than its vapour pressure in that functional allows (where it isn't also a reactant, and the calculated solids and 100 Pa of O2 can make it up; RPBE's is often many powers of ten above the others', and can give false etching), and the face keeps its structure. In a cycle, residues stay on top and block the face, and a solid that their chemical potentials favour is only noted. The precursor was also run by itself, on the steps that all its cycles on this face share, and once more with its metal's carbides, nitrides, oxides and phosphides free to grow and one atomic layer of the film within reach. Any carbon of its own can also become graphite, with no barrier, in a third such run, and in no other. In those three its own O, and its N except on a nitride, are crowded as its other fragments are. No other solid has a surface of its own, so the model can miss the growth of an oxide that ends a real window. The cycles ended sooner only where they repeated exactly, or were very slow to integrate. Any others are marked as still changing if their deposit varied by over 5% plus 0.005 atoms a nm² in the last 30, unless they swing. A swing's mean can depend on the time steps. The metal and each calculated compound of the film's two elements can grow, with no barrier to nucleation or to mixing, though a bare metal atom reaches a compound only through its pure solid, and one atomic layer of the earlier film can react in each cycle, or in the whole of a reactant's run by itself. Many windows rest on that depth. Si or B that nothing takes up stays adsorbed, so its dose limits itself by assumption. Bare foreign adatoms that are under 1e-20 a site name no solid, unless the face also holds islands of them, or bare carbon chains.", "crowding": "A fragment's binding weakens as in DFT's layers of it, or of one with the same two or more atoms other than H, and steeply beyond the densest, which a small cell can make too sharp for a large ligand. Any other, and NH3, is raised by the layer's spreading pressure times its van der Waals footprint, and if it's volatile by at most its binding. Any attraction in DFT's layers is left out, unless single atoms gather into islands. A gas with a calculated vapour pressure counts as volatile above 1e-4 Pa, a sharp switch that can itself start or stop the growth. Only this cycle's own layers lend their curves, so another cycle on this face may crowd the same fragment differently. A molecule that may lie on top of the layer takes almost no room, so one that evaporates slowly can pile up past a layer. A metal complex's saddle is raised as its reactants are, and any other by the mean of its two sides. There are no hydrogen bonds between unlike species, so NH3 and H2O are hindered too much. In 5678 of our rev-vdW-DF2 calculations of a fragment or a saddle in a layer of another, made after this rule was chosen, the mean rise was 0.52 eV, and 0.80 eV by this rule, whose mean error was 0.50 eV (77% of the rises' mean size). 40% of those layers were of O, CO, Cl or F, and 75% on pure metals. A full layer can jam, since a step's products need their whole size in it, which can give a false lack of growth. Growth can be very sensitive to those sizes: making one residue 7% smaller cut one cycle's a hundredfold, and giving fragments that differ only in H their own sizes, in place of one, moved some onsets by over 200 K, in several functionals alike. The model also assumes that H crowds only H, that bare metal atoms crowd only each other, that a co-reactant's own O, N, halogen, Si, B, Al or Zn species crowd only each other (but for O beside a halide or oxide precursor), and that all the rest crowd each other. In DFT's layers those groups do crowd each other. The assumption stands in for a real layer's defects and for reactions on top of it, so the groups' amounts can add up to more than a real face holds. One further run has a single group."}, "checks_against_measurements": ["This model missed our pass mark against published processes (70% of each outcome right, and temperatures within 50 K, better than guessing their median and 75% in order). So did an earlier version, whose cases guided its changes. It ran at its own doses, on flat faces, and is fitted to no case, but wasn't built blind to any. Growth counted, self-limited or not, at any temperature that the paper tried, unless one foreign solid stayed favoured. The figures are rev-vdW-DF2's. Its new cases are too few for a pass. Of 6 processes that grew the metal, it grew it in 3, but all of those are just old cases with one more dose. In 6 that grew an oxide or a nitride, it grew no metal, but nothing else either. For 7 precursors, its temperatures of decomposition were a mean 219 K from the published ones (42% of the absolute temperature; +162 K with its sign), or 120 K (23%; +40 K) if their carbon can become graphite, against 85 K for guessing their median. Many of the published ones are only upper bounds, and one is disputed. On the old cases, which are no test of the changes, it grew the metal in 19 of the 24 that did (RPBE in 4, and rev-vdW-DF2 in 2 if every adsorbate crowds every other), and wrongly in 3 of the 11 that didn't. It was off by 78 K (16%; +58 K) in 18 lowest reported temperatures of growth, against 47 K for guessing, and by 267 K (50%; +255 K) in 8 of decomposition, or 126 K (24%; +37 K) with graphite, against 86 K. Temperatures outside 50 to 650 °C count as those ends, and without graphite 9 of the 15 precursors didn't decompose below 650 °C. Most of the processes that grew the metal burn the ligands of Ru, Rh or Ir, and none confirms the model's growth from a chloride, or of a silicide or an aluminide.", "The model also missed our pass mark on published processes for Co, Cu, Ni, Pt, W and four nitrides, with no silicide or aluminide among them. They were listed beforehand, but the model was then changed after runs on closely related cycles, and a few weren't calculated. In rev-vdW-DF2 it grew the metal in 13 of 15 that did (7 if every adsorbate crowds every other, and 4 in RPBE), though two of those were only a Cu precursor's own decomposition. The count stayed at 13 until more of nitrogen's steps were added, which made it 14, but that came after these results had been seen, so the gain is no test. It grew the metal in just 2 of 12 more that had been set aside as poorer tests. It grew a conducting nitride in 2 of 10 that did, and only from 450 °C. Of 28 that gave an oxide, another nitride or nothing, it wrongly grew the conductor in 11 (4 with that crowding), and nothing in 14. With O₂ or O₃ as the only co-reactant, all 12 processes of Co, Cu, Ni and W really gave oxides, but it gave the metal in 7. It was off by a mean 122 K (23% of the absolute temperature; +89 K with its sign) in 11 lowest reported temperatures of growth, most of all on the nitrides, against 79 K for guessing their median. In 11 temperatures of decomposition, many only bounds and none on Cu or Ni, it was off by 264 K (51%; +264 K), or 135 K (26%; +84 K) with graphite, against 66 K. Those figures count as 650 °C the 2 that didn't grow below that, and the 7 that didn't decompose (1 with graphite).", "Against the tabulated enthalpies of 26 whole reactions of 12 precursors (halides, carbonyls and RuO₄), for each molecule of precursor, the mean absolute error was 1.57 eV (47% of the mean size) in rev-vdW-DF2, 1.59 (47%) in r²SCAN+rVV10, 1.94 (57%) in optB88-vdW and 1.76 (52%) in RPBE. Every one was too far uphill in every method, so the methods' spread doesn't show this error. VASP repeated three of them in all but RPBE, and was a further 0.05 to 0.36 eV uphill (2% to 13% of the error). In rev-vdW-DF2, 93 differences between them of over 0.3 eV (5.1 on average) were 15% off, and 95% had the right sign. So rev-vdW-DF2 missed our pass mark (0.5 eV and 15%). For 3 that burn two precursors' ligands, the mean absolute error was 5.53 eV (8.9% of the mean size) in rev-vdW-DF2, 4.46 (7.1%) in r²SCAN+rVV10, 5.67 (9.1%) in optB88-vdW and 4.88 (7.8%) in RPBE. So rev-vdW-DF2 missed our pass mark (the same).", "Against 15 barriers of small molecules on Ru, Rh, Ir and NiAl, derived from measurements (three are those of functionals that match molecular beams, one of them RPBE), the mean absolute error was 0.41 eV (46% of the mean size) in rev-vdW-DF2, 0.50 (55%) in r²SCAN+rVV10, 0.35 (39%) in optB88-vdW and 0.16 (18%) in RPBE. On average rev-vdW-DF2 put the 7 from the gas 0.56 eV (77%) too low, the 5 splittings on the surface 0.29 eV (31%) too low and the 3 recombinations 0.28 eV (22%) too high. In rev-vdW-DF2, 29 differences between them of over 0.2 eV (0.87 on average) were 58% off, and 86% had the right sign. So rev-vdW-DF2 missed our pass mark (0.2 eV and 25%, with differences under 50% off and 85% right in sign). RPBE met it. Trends between faces are barely tested. No measured case had a halogen, a precursor or a large ligand, or was on Mo or a silicide.", "Against 9 binding energies of H, O and small molecules on Ru, Rh and Ir, derived from measurements, the mean absolute error was 0.33 eV (29% of the mean size) in rev-vdW-DF2, 0.49 (43%) in r²SCAN+rVV10, 0.33 (29%) in optB88-vdW and 0.29 (25%) in RPBE. In rev-vdW-DF2, all of them were too strong. RPBE's error is mostly that of NH₃ and two alkanes, which it binds too weakly or not at all. In rev-vdW-DF2, 7 differences between them of over 0.2 eV (0.61 on average) were 25% off, and 100% had the right sign. So rev-vdW-DF2 missed our pass mark (0.2 eV and 25%, with differences under 50% off and 85% right in sign). Trends between faces are barely tested. No measured case had a halogen, a precursor or a large ligand, or was on Mo or a compound."], "this_network": {"fragments": 30, "steps": {"with a saddle": 23, "with no saddle on their lowest proposed path": 6, "with an estimated top": 6, "dropped, since a fragment of theirs falls apart by itself": 4, "left out for want of a value": 3}, "layers": 6, "left_out": ["ScCl2* + H* → ScCl* + HCl*", "SiCl* + H* → HCl* + Si*", "SiHCl* → SiCl* + H*"]}, "how_steps_are_given": "Each functional's list is the reaction energy and the barrier (electronic, in eV), and log10 of the rate constant per second at 200, 300 and 400 °C. All are for the bare face, and count from reactants that lie apart, so crowding changes them. A rate is the constant times each reactant's coverage, and a landing's is for one site at its dose's pressure. The bonds and the prefactor are rev-vdW-DF2's, and the prefactor goes with the electronic barrier at 300 °C. The lists of fastest steps rank only scissions, chosen transfers and desorption, and not additions or most other reverse steps, which may be faster.", "cycle": {"simulation": "rev-vdW-DF2's at 550 °C", "outcome": "self-limited growth", "its last cycle's balance for each Sc atom, to two figures, without traces but with side reactions, which an endless supply of gas can make huge": "0.64 [ScCl3]2(g) + 0.83 Si3H8(g) → ScSi(s) + 0.28 ScCl3(g) + 1.5 SiCl2(g) + 3.3 H2(g)", "route": "One closed route along that cycle's net flows, for one unit of ScSi. Others run beside it, so its net reaction needn't be the balance.", "net": {"reaction": "1/2 [ScCl3]2(g) + 5/6 Si3H8(g) → ScSi(s) + 3/2 SiCl2(g) + 10/3 H2(g)", "electronic energy, and free energy at 200, 300 and 400 °C with each gas at 1 bar, in eV": {"rev-vdW-DF2": [2.95, 0.89, 0.51, 0.13], "r²SCAN+rVV10": [3.6, 1.54, 1.16, 0.78], "optB88-vdW": [3.19, 1.13, 0.75, 0.36], "RPBE": [3.27, 1.21, 0.83, 0.45]}, "agreement": "The functionals agree on the sign at 300 °C, where they differ by up to 0.65 eV, or 80% of its mean size.", "by_other_methods": {"about": "Enthalpy at 298 K, partly from measurement. The gases and the solid's free atoms are in each method, in Gaussians, with rev-vdW-DF2's vibrations. The atoms condense by their elements' measured enthalpies of sublimation (CRC Handbook, 2000), and a compound forms from its elements in rev-vdW-DF2. It has no spin–orbit coupling, whose lowering of a heavy atom would put deposition further downhill. No rate or simulation uses it. Against the tabulated enthalpies of 12 reductions of gaseous halides and oxides by H₂, the mean absolute error was 0.46 eV (20% of the mean size) in ωB97M-V, 0.55 (23%) in ωB97M(2) and 0.35 (15%) in CCSD(T). So ωB97M-V missed our pass mark (0.5 eV and 15%). On the 26 reactions by which the slabs' methods were checked, the mean absolute error was 0.72 eV (21% of the mean size) in ωB97M-V, 0.85 (25%) in ωB97M(2) and 0.32 (9.4%) in CCSD(T). On the 3 that burn ligands, the mean absolute error was 1.68 eV (2.7% of the mean size) in ωB97M-V, 1.68 (2.7%) in ωB97M(2) and 0.32 (2.1%) in CCSD(T) (on the 1 that gave a value). No scored case had Rh or Ir.", "enthalpy_at_25_°C_eV": {"CCSD(T)": 3.14, "ωB97M-V": 2.72, "ωB97M(2)": 2.94}}}, "doses": [{"dose": "ScCl3", "sum": "1/2 [ScCl3]2(g) + 3 Cl* + 3/2 Si* → ScCl3* + 3/2 SiCl2(g)", "steps": [{"step": "[ScCl3]2(g) → 2 ScCl3*", "times": "1/2", "rev-vdW-DF2": [-5.98, 0.0, 3.7, 3.6, 3.6], "r²SCAN+rVV10": [-6.32, 0.0, 3.7, 3.6, 3.6], "optB88-vdW": [-6.2, 0.0, 3.7, 3.6, 3.6], "RPBE": [-4.17, 0.0, 3.7, 3.5, 2.4]}, {"step": "Cl* + Si* → SiCl*", "times": "3/2", "rev-vdW-DF2": [1.16, 1.19, -0.1, 2.1, 3.6], "r²SCAN+rVV10": [1.39, 1.39, -2.0, 0.5, 2.3], "optB88-vdW": [1.19, 1.19, -0.2, 2.0, 3.6], "RPBE": [1.32, 1.32, -1.2, 1.2, 2.9], "bonds_at_the_saddle": "Si–Cl 3.17 Å", "log10_prefactor": 12.5}, {"step": "SiCl* + Cl* → SiCl2*", "times": "3/2", "rev-vdW-DF2": [1.14, 1.16, 0.0, 2.2, 3.7], "r²SCAN+rVV10": [1.32, 1.34, -1.8, 0.7, 2.4], "optB88-vdW": [1.2, 1.21, -0.4, 1.8, 3.4], "RPBE": [1.27, 1.27, -1.0, 1.3, 3.0], "bonds_at_the_saddle": "Si–Cl 2.60 Å", "log10_prefactor": 12.4}, {"step": "SiCl2* → SiCl2(g)", "times": "3/2", "rev-vdW-DF2": [3.24, 3.24, -17.0, -11.2, -7.1], "r²SCAN+rVV10": [3.43, 3.43, -19.1, -12.9, -8.6], "optB88-vdW": [3.29, 3.29, -17.5, -11.6, -7.5], "RPBE": [2.38, 2.38, -7.9, -3.7, -0.7], "log10_prefactor": 17.3}]}, {"dose": "Si3H8", "sum": "ScCl3* + 5/6 Si3H8(g) → ScSi(s) + 10/3 H2(g) + 3 Cl* + 3/2 Si*", "steps": [{"step": "Si3H8(g) → Si3H8*", "times": "5/6", "rev-vdW-DF2": [-2.28, 0.0, 4.9, 4.9, 4.8], "r²SCAN+rVV10": [-2.36, 0.0, 4.9, 4.9, 4.8], "optB88-vdW": [-2.22, 0.0, 4.9, 4.9, 4.8], "RPBE": [-0.95, 0.0, 4.9, 4.9, 4.8]}, {"step": "Si3H8* → SiH3SiH2* + SiH3*, with no saddle by assumption", "times": "5/6", "note": "Many starts of Si3H8* fell apart as they relaxed on the learned potential PET-MAD, so the simulation lets it split and rejoin with no saddle, beside any path that has one. DFT didn't test that.", "reaction_energy_eV": {"rev-vdW-DF2": -0.55, "r²SCAN+rVV10": -0.57, "optB88-vdW": -0.7, "RPBE": -0.82}}, {"step": "ScCl3* → ScCl2* + Cl*", "rev-vdW-DF2": [0.64, 0.79, 4.4, 5.9, 6.9], "r²SCAN+rVV10": [0.55, 0.75, 4.8, 6.2, 7.2], "optB88-vdW": [0.62, 0.76, 4.8, 6.2, 7.2], "RPBE": [0.51, 0.73, 5.1, 6.4, 7.4], "bonds_at_the_saddle": "Sc–Cl 3.71 Å", "log10_prefactor": 12.8}, {"step": "ScCl2* → ScCl* + Cl*", "note": "Its lowest proposed path had no saddle. Any further barrier is the height of a pose on that path over the lowest one.", "rev-vdW-DF2": [0.8, 0.93, 3.4, 5.2, 6.4], "r²SCAN+rVV10": [0.85, 0.99, 2.7, 4.6, 6.0], "optB88-vdW": [0.8, 0.93, 3.4, 5.2, 6.4], "RPBE": [0.77, 0.93, 3.3, 5.1, 6.4], "log10_prefactor": 13.3}, {"step": "SiH3SiH2* → SiH2* + SiH3*", "times": "5/6", "rev-vdW-DF2": [-0.04, 0.67, 6.1, 7.1, 7.9], "r²SCAN+rVV10": [-0.05, 0.7, 5.7, 6.9, 7.7], "optB88-vdW": [0.02, 0.8, 4.6, 6.0, 6.9], "RPBE": [-0.07, 0.84, 4.2, 5.6, 6.6], "bonds_at_the_saddle": "Si–Si 2.65 Å", "log10_prefactor": 13.0}, {"step": "ScCl* → Sc* + Cl*", "rev-vdW-DF2": [0.58, 0.74, 4.8, 6.1, 7.1], "r²SCAN+rVV10": [0.74, 0.84, 3.7, 5.3, 6.4], "optB88-vdW": [0.58, 0.74, 4.8, 6.2, 7.2], "RPBE": [0.58, 0.75, 4.7, 6.1, 7.1], "bonds_at_the_saddle": "Sc–Cl 3.53 Å", "log10_prefactor": 12.7}, {"step": "SiH3* → SiH2* + H*", "times": "5/3", "rev-vdW-DF2": [-0.17, 0.23, 10.7, 10.9, 11.1], "r²SCAN+rVV10": [-0.18, 0.24, 10.5, 10.8, 11.0], "optB88-vdW": [-0.1, 0.31, 9.8, 10.2, 10.5], "RPBE": [-0.03, 0.41, 8.7, 9.3, 9.7], "bonds_at_the_saddle": "Si–H 1.97 Å", "log10_prefactor": 12.9}, {"step": "SiH2* → SiH* + H*", "times": "5/2", "rev-vdW-DF2": [-0.46, 0.2, 11.2, 11.6, 11.8], "r²SCAN+rVV10": [-0.52, 0.22, 11.0, 11.4, 11.7], "optB88-vdW": [-0.5, 0.22, 11.1, 11.5, 11.7], "RPBE": [-0.5, 0.22, 11.0, 11.4, 11.7], "bonds_at_the_saddle": "Si–H 2.05 Å", "log10_prefactor": 13.3}, {"step": "SiH* → Si* + H*", "times": "5/2", "rev-vdW-DF2": [-0.17, 0.4, 9.0, 9.7, 10.2], "r²SCAN+rVV10": [-0.24, 0.42, 8.8, 9.5, 10.1], "optB88-vdW": [-0.21, 0.41, 8.9, 9.6, 10.1], "RPBE": [-0.25, 0.41, 8.9, 9.6, 10.2], "bonds_at_the_saddle": "Si–H 2.40 Å", "log10_prefactor": 13.2}, {"step": "2 H* → H2*", "times": "10/3", "rev-vdW-DF2": [0.55, 1.13, 2.1, 4.2, 5.7], "r²SCAN+rVV10": [0.62, 1.21, 1.3, 3.5, 5.1], "optB88-vdW": [0.6, 1.19, 1.5, 3.7, 5.2], "RPBE": [0.55, 1.19, 1.5, 3.7, 5.2], "bonds_at_the_saddle": "H–H 1.36 Å", "log10_prefactor": 14.1}, {"step": "H2* → H2(g)", "times": "10/3", "rev-vdW-DF2": [0.22, 0.22, 11.9, 12.1, 12.3], "r²SCAN+rVV10": [0.24, 0.24, 11.7, 11.9, 12.1], "optB88-vdW": [0.22, 0.22, 11.8, 12.1, 12.2], "RPBE": [0.05, 0.05, 13.0, 13.1, 13.1], "log10_prefactor": 14.0}, {"step": "Sc* → Sc(s)", "reaction_energy_eV": {"rev-vdW-DF2": -1.38, "r²SCAN+rVV10": -1.45, "optB88-vdW": -1.35, "RPBE": -1.39}}, {"step": "Sc(s) + Si* → ScSi(s)", "reaction_energy_eV": {"rev-vdW-DF2": -1.31, "r²SCAN+rVV10": -1.31, "optB88-vdW": -1.24, "RPBE": -1.1}}]}]}, "competing_reactions": {"fastest_steps_of_each_reactant_and_ligand": {"ScCl3*": [{"step": "ScCl3* → ScCl2* + Cl*", "values": "as above"}, {"step": "ScCl3* + SiH3* → ScCl2* + SiH3Cl*", "note": "Its lowest proposed path had no saddle. Any further barrier is the height of a pose on that path over the lowest one.", "rev-vdW-DF2": [2.17, 2.39, -12.6, -8.1, -5.0], "r²SCAN+rVV10": [2.17, 2.45, -13.2, -8.6, -5.4], "optB88-vdW": [2.31, 2.47, -13.4, -8.8, -5.5], "RPBE": [2.1, 2.39, -12.5, -8.1, -4.9], "log10_prefactor": 12.9}, {"step": "ScCl3* + Si* → ScCl2* + SiCl*", "rev-vdW-DF2": [1.8, 2.54, -14.0, -9.3, -6.0], "r²SCAN+rVV10": [1.94, 2.84, -17.2, -12.0, -8.2], "optB88-vdW": [1.81, 2.59, -14.5, -9.7, -6.3], "RPBE": [1.83, 2.69, -15.6, -10.6, -7.1], "bonds_at_the_saddle": "Sc–Cl 4.10 Å, Cl–Si 2.54 Å", "log10_prefactor": 13.1}, {"step": "ScCl3* → ScCl3(g)", "rev-vdW-DF2": [3.99, 3.99, -24.1, -16.9, -11.8], "r²SCAN+rVV10": [4.23, 4.23, -26.6, -18.9, -13.6], "optB88-vdW": [4.13, 4.13, -25.5, -18.1, -12.8], "RPBE": [2.87, 2.87, -12.1, -7.0, -3.4], "log10_prefactor": 18.2}], "Si3H8*": [{"step": "Si3H8* → SiH3SiH2* + SiH3*, with no saddle by assumption", "values": "as above"}, {"step": "Si3H8* → SiH3SiH2SiH2* + H*", "rev-vdW-DF2": [-0.3, 0.09, 12.8, 12.9, 13.0], "r²SCAN+rVV10": [-0.28, 0.13, 12.3, 12.5, 12.7], "optB88-vdW": [-0.34, 0.09, 12.8, 12.9, 13.0], "RPBE": [-0.34, 0.09, 12.8, 12.9, 13.0], "bonds_at_the_saddle": "Si–H 2.19 Å", "log10_prefactor": 13.7}, {"step": "Si3H8* → SiH3SiH2* + SiH3*", "rev-vdW-DF2": [-0.55, 0.1, 12.3, 12.6, 12.7], "r²SCAN+rVV10": [-0.57, 0.16, 11.7, 12.1, 12.3], "optB88-vdW": [-0.7, 0.05, 12.8, 13.0, 13.1], "RPBE": [-0.82, 0.07, 12.6, 12.8, 12.9], "bonds_at_the_saddle": "Si–Si 3.32 Å", "log10_prefactor": 13.5}, {"step": "Si3H8* → Si3H8(g)", "rev-vdW-DF2": [2.28, 2.28, -4.9, -0.6, 2.4], "r²SCAN+rVV10": [2.36, 2.36, -5.8, -1.3, 1.8], "optB88-vdW": [2.22, 2.22, -4.3, -0.1, 2.8], "RPBE": [0.95, 0.95, 9.3, 11.1, 12.4], "log10_prefactor": 19.4}]}, "the_precursor_alone": {"about": "One dose and purge of the precursor on the clean face at 400 °C, in rev-vdW-DF2's simulation.", "gases_given_off_less_taken_up_per_nm2": {"[ScCl3]2(g)": -1.4, "ScCl3(g)": -0.012}, "left_on_each_nm2": {"ScCl3*": 2.7}, "one_of_its_routes": "[ScCl3]2(g) → 2 ScCl3*", "steps": [{"step": "[ScCl3]2(g) → 2 ScCl3*", "values": "as above"}]}, "by_thermodynamics": {"about": "Each reactant's most favourable overall reaction by itself or with the film, whatever its rate, among the calculated solids and this network's gases, by rev-vdW-DF2's free energy at 300 °C.", "ScCl3": {"reaction": "[ScCl3]2(g) → 2 ScCl3(s)", "electronic energy, and free energy at 200, 300 and 400 °C with each gas at 1 bar, in eV": {"rev-vdW-DF2": [-2.75, -1.5, -1.25, -1.01], "r²SCAN+rVV10": [-3.13, -1.87, -1.63, -1.38], "optB88-vdW": [-3.13, -1.88, -1.63, -1.39], "RPBE": [-0.75, 0.51, 0.75, 1.0]}, "agreement": "The functionals disagree on the sign at 300 °C, where they differ by up to 2.38 eV, or 181% of its mean size."}, "Si3H8": {"reaction": "Si3H8(g) → 3 Si(s) + 4 H2(g)", "electronic energy, and free energy at 200, 300 and 400 °C with each gas at 1 bar, in eV": {"rev-vdW-DF2": [-0.87, -2.29, -2.55, -2.82], "r²SCAN+rVV10": [-0.72, -2.15, -2.41, -2.68], "optB88-vdW": [-0.78, -2.2, -2.47, -2.74], "RPBE": [-0.21, -1.63, -1.89, -2.16]}, "agreement": "The functionals agree on the sign at 300 °C, where they differ by up to 0.66 eV, or 28% of its mean size."}}, "decomposition_in_the_gas": {"method": "Single points in Gaussian bases in our DFT code, on PBE0-D3(BJ) structures, for the single steps that a search with the learned potential OrbMol-v2 found likeliest. Saddles have transition-state theory's rates, and bonds that break without one a ceiling, from rejoining at every collision. The rates are for 10 Pa of the vapour in 100 Pa of N2, and are forward ones alone, so less is lost where the products rejoin. Surfaces, chains and routes of several steps aren't counted, and can be far faster. Against 5 measured rates of silanes' and aluminium alkyls' eliminations at high pressure, the rates were off by a mean factor of 18.1 in ωB97M-V, 19.8 in PBE0-D3(BJ) and 86.0 in r²SCAN-D4. As free-energy barriers, in ωB97M-V, 8 differences between them of over 0.2 eV (0.68 on average) were 29% off, and 100% had the right sign. So ωB97M-V missed our pass mark (tenfold, with differences under 50% off and 85% right in sign). No transition metal's rate was checked, nor the slowing at low pressure. These rates aren't in the simulation.", "ScCl3": {"fastest_at_400_°C": "ScCl3 → ScCl2 + Cl", "doubts": ["Some of these results are doubtful; see the notes after them."], "log10 of the calculated channels' forward rate per second at 200, 300 and 400 °C": {"ωB97M-V": [-44.1, -33.1, -25.4], "PBE0-D3(BJ)": [-44.3, -33.2, -25.5], "r²SCAN-D4": [-45.4, -34.1, -26.3], "ωB97M(2)": [-45.1, -33.9, -26.1], "CCSD(T)": [-46.0, -34.6, -26.7]}, "notes_on_the_results": {"doubts": ["These are the rates of the route through single ScCl3 alone, and neither the vapour's rate nor a ceiling on it: at 300 °C it's mostly oligomers, which may decompose far faster by themselves.", "The splitting of Sc2Cl6 isn't counted as decomposition. In ωB97M-V, under 0.1% of the formula units in 10 Pa are single ScCl3 at 100 °C, and 5.1% at 400 °C. The total lacks their reactions with each other, and the oligomers' own channels."]}}, "Si3H8": {"fastest_at_400_°C": "Si3H8 → SiH3SiH + SiH4", "log10 of a ceiling on the calculated channels' forward rate per second at 200, 300 and 400 °C": {"ωB97M-V": [-6.4, -2.3, 0.6], "PBE0-D3(BJ)": [-8.8, -4.2, -1.2], "r²SCAN-D4": [-8.9, -4.2, -1.1], "ωB97M(2)": [-6.9, -2.7, 0.2], "CCSD(T)": [-7.0, -2.7, 0.2]}}}}, "simulated_growth": {"about": "Simulated every 25 °C. Growth is the metal's atoms a nm² in the last cycle, and counts from 0.15. It's unlimited, as in chemical vapour deposition, if it's over 30 or if a dose of the precursor by itself still deposits over a quarter as much after 200 to 1,900 s of it, on the shared steps, which lack any traps or routes that this cycle's add. That deposit may then still be changing, by tenfold or more. What one reactant deposits otherwise is named at about that share, and etching is a net loss of the metal. Such rates assume an endless supply of gas. Self-limited growth needn't be saturated, since the cycle may clear the residues that stop a reactant by itself. A window is where growth is self-limited, the metal's share of the deposit is within 9 at.% of the film's, the precursor doesn't go on depositing with its residues, and no foreign solid is named. One is named only if it's favoured at the end of every dose (in unlimited growth, of the precursor's), among the elements and the incomplete set of compounds, nearly all binary, that were calculated. The face also has to hold over one atom a nm² of each of its foreign elements, even if only in whole ligands, so a solid may be favoured within a window too. Of several, the one that gains most for each of its atoms is named, though another may be more stable. All four functionals put every checked deposition from a halide, a carbonyl or RuO4 too far uphill, by about half of its enthalpy's mean size, so a lack of growth, or etching, may be false even where they agree.", "doubt": "In rev-vdW-DF2 ScCl3's dose is over 10,000 times its vapour pressure at 50 to 350 °C, so it would probably just condense there. The model doesn't let it, so any growth there may be false.", "rev-vdW-DF2": {"°C": [100, 150, 200, 250, 300, 350, 400], "Sc in a cycle": [0, 0, 0, 0, 0, 0, 0], "Si in a cycle": [0, 0, 0, 0, 0, 0, 0], "Sc from the precursor alone": [0, 0, 0, 0, 0, 0, 0], "at_400_°C_where_the_cycles_give_no_growth": {"left_on_each_nm2": {"Si*": 17, "ScCl3*": 2.7}, "most_limiting_step": "ScCl* → Sc* + Cl*, in the dose and purge of Si3H8. Its barrier on the bare face is 0.74 eV. Made ten times faster both ways, it raises the growth a few cycles later from 4.8e-05 to 0.00033, the most of 20 tried that pile up no residue. Over the last 20 of 200 more cycles the mean growth is 8.3e-05 with that haste, and 2.9e-05 without. It makes a bare adatom, which real growth may not need."}}, "r²SCAN+rVV10": {"°C": [100, 150, 200, 250, 300, 350, 400], "Sc in a cycle": [0, 0, 0, 0, 0, 0, 0], "Si in a cycle": [0, 0, 0, 0, 0, 0, 0], "Sc from the precursor alone": [0, 0, 0, 0, 0, 0, 0], "at_400_°C_where_the_cycles_give_no_growth": {"left_on_each_nm2": {"Si*": 15, "ScCl3*": 2.7}, "most_limiting_step": "ScCl* → Sc* + Cl*, in the dose and purge of Si3H8. Its barrier on the bare face is 0.84 eV. Made ten times faster both ways, it raises the growth a few cycles later from 9.5e-06 to 6.8e-05, the most of 18 tried that pile up no residue. Over the last 20 of 200 more cycles the mean growth is 1.3e-05 with that haste, and 4.9e-06 without. It makes a bare adatom, which real growth may not need."}}, "optB88-vdW": {"°C": [100, 150, 200, 250, 300, 350, 400], "Sc in a cycle": [0, 0, 0, 0, 0, 0, 0], "Si in a cycle": [0, 0, 0, 0, 0, 0, 0], "Sc from the precursor alone": [0, 0, 0, 0, 0, 0, 0], "at_400_°C_where_the_cycles_give_no_growth": {"left_on_each_nm2": {"Si*": 16, "ScCl3*": 2.7}, "most_limiting_step": "ScCl* → Sc* + Cl*, in the dose and purge of Si3H8. Its barrier on the bare face is 0.74 eV. Made ten times faster both ways, it raises the growth a few cycles later from 4.3e-05 to 0.00029, the most of 20 tried that pile up no residue. Over the last 20 of 200 more cycles the mean growth is 7.4e-05 with that haste, and 2.5e-05 without. It makes a bare adatom, which real growth may not need."}}, "RPBE": {"°C": [100, 150, 200, 250, 300, 350, 400], "Sc in a cycle": [0, 0, 0, 0, 0, 0, 0.0092], "Si in a cycle": [0, 0, 0, 0, 0, 0, 0.0092], "Sc from the precursor alone": [0, 0, 0, 0, 0, 0.012, 0.021], "at_400_°C_where_the_cycles_give_no_growth": {"left_on_each_nm2": {"Si*": 14, "Cl*": 2.4, "ScCl3*": 0.2}, "most_limiting_step": "SiCl2* → SiCl2(g), in the dose and purge of ScCl3. Its barrier on the bare face is 2.38 eV. Made ten times faster both ways, it raises the growth a few cycles later from 0.0092 to 0.025, the most of 16 tried that pile up no residue. Over the last 20 of 200 more cycles the mean growth is 0.027 with that haste, and 0.0092 without."}}, "rev-vdW-DF2, if every adsorbate crowds every other": {"50 to 650 °C": "no growth of ScSi"}, "rev-vdW-DF2, if a metal atom can join or leave the film with one halogen, as at a kink": {"50 to 450 °C": "no growth of ScSi", "475 to 650 °C": "self-limited growth"}}, "one_simulated_cycle": {"about": "Cycle 7 of rev-vdW-DF2's simulation at 550 °C, on each nm². Only the largest amounts are given.", "doses": [{"dose": "ScCl3", "gases_given_off_less_taken_up": {"SiCl2(g)": 0.36, "ScCl3(g)": -0.15, "[ScCl3]2(g)": -0.15}, "left_after_its_purge": {"Si*": 16, "ScCl3*": 2.1, "Cl*": 0.76}, "change_in_solids": {"ScSi(s)": 0.069}}, {"dose": "Si3H8", "gases_given_off_less_taken_up": {"H2(g)": 0.79, "ScCl3(g)": 0.22, "Si3H8(g)": -0.2}, "left_after_its_purge": {"Si*": 16, "ScCl3*": 1.7, "Cl*": 1.3}, "change_in_solids": {"ScSi(s)": 0.17}}]}, "simulated_window_up_to_400_°C": {"rev-vdW-DF2": "none", "r²SCAN+rVV10": "none", "optB88-vdW": "none", "RPBE": "none", "agreement": "No functional has one.", "rev-vdW-DF2, if every adsorbate crowds every other": "none", "rev-vdW-DF2, if the steps whose tops weren't found have no barrier": "none", "rev-vdW-DF2, if a metal atom can join or leave the film with one halogen, as at a kink": "none"}}